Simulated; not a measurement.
{"subject": "InAs with Ge on 6.25% of the As sites (1.1×10²¹ cm⁻³)", "series": ["Dopants on 6.25% of the As sites of InAs (1.1×10²¹ cm⁻³)", "Ge on As in InAs"], "host": {"name": "InAs", "space_group": "F-43m", "conventional_vectors_ang": {"a": [6.082, 0.0, 0.0], "b": [0.0, 6.082, 0.0], "c": [0.0, 0.0, 6.082]}, "about": "Its lattice was relaxed beforehand in our DFT code, with r²SCAN+rVV10.", "conduction_edge_at": "Γ", "valence_edge_at": "Γ"}, "cell": {"about": "One neutral dopant in a periodic cell with the undoped lattice, so the dopants form an ordered array, all of them substitutional, with no pairs, clusters or compensating defects. It doesn't show whether so much can be dissolved, or how much of it would be active in a real sample. In particular, one neutral dopant can't form a negative DX centre by taking another's electron.", "formula": "In16As15Ge", "nearest_dopants_apart_ang": 10.5, "vectors_ang": [[-6.082, 6.082, 6.082], [6.082, -6.082, 6.082], [6.082, 6.082, -6.082]]}, "structure": {"method": "r²SCAN in VASP 6.6.1 (our patched build), on a k-mesh of 3×3×3, through Γ, with our own optimiser. PBEsol first relaxed 6 starts with no symmetry in a cell of 64 atoms: the dopant on its site, with its neighbours moved out or in, with a bond broken in either of two ways, and shaken. r²SCAN then relaxed the lowest few there, each with the symmetry that it nearly had, and the best once more with no symmetry and a bond stretched. The lowest, and up to three others that might be lower at this concentration, were then relaxed in this cell. A form with less symmetry is taken only if it's lower by about 0.03 eV. In r²SCAN, a dopant whose valence differs from the replaced atom's began with a moment, and unless one is given lost it, or was lower without it. A hybrid's own relaxation, which wasn't run, might trap a carrier that this leaves free.", "site": "As site, beside 4 In", "point_group": "-43m", "keeps_the_site's_symmetry": true, "dopant's_move_ang": 0.0, "bonds_ang": ["In 2.591", "In 2.591", "In 2.591", "In 2.591"], "the_replaced_atom's_bonds_ang": ["In 2.634", "In 2.634", "In 2.634", "In 2.634"], "atoms_near_the_dopant_ang": ["Ge 0.000 0.000 0.000", "In -1.496 1.496 1.496", "In -1.496 -1.496 -1.496", "In 1.496 -1.496 1.496", "In 1.496 1.496 -1.496"]}, "lattice_strain": {"method": "r²SCAN in VASP 6.6.1 (our patched build): the doped cell's stress, less the undoped cell's and corrected for the plane waves' cutoff and the forces left on its atoms, over the host's stiffness. This is the strain that would free the cell, to first order, averaged over the dopant's orientations. It includes the free carriers' own effect. The bands below are at the undoped lattice, and the gap's further change is the undoped host's under this strain, in r²SCAN.", "known_error": "Against measured lattices, for 17 dopants in Si, Ge, diamond, GaAs, GaSb and two oxides, the median error in the strain over the dopants' density was 0.25 Å³, or 9%, with every sign right, which passed our check. In those oxides, Nb's in SrTiO₃ was 1% too large, and Sn's in In₂O₃ 37% too small. It has no layered host.", "mean_linear_strain_percent": 0.03, "linear_strain_over_the_dopants'_density_ang3": 0.27, "gap's_further_change_eV": -0.005}, "bands": {"method": "Each method is a self-consistent run in VASP 6.6.1 (our patched build) on the structure above, with a Gaussian smearing of 0.08 eV and no spin–orbit coupling. Our own script unfolds its orbitals by projecting them on the host's Bloch states. A doped cell's band edge is where most of the weight of the host's edge state has gone, so the dopant's own states may lie in the gap beyond it. Where the dopant splits degenerate states, an edge or valley is the mean of those that fold onto one k-point of the cell. Changes are from the same cell with no dopant, and an edge's own shift is against the mean potential at the cores of the host's atoms beyond the dopant's neighbours. A share on an atom is that of the weight within all the atoms' spheres. Carriers count as free where over half of their orbital (or 35%, if that gives a whole number of them) lies on the host's few states nearest the edge, or nearly all on its nearest dozen, and the edge itself holds some. Two filled orbitals that share one such state evenly count as one. The plane waves reach 430 eV, with the PAW files As_GW, Ge_d_GW and In_d_GW. The undoped host's Fermi surface for that many carriers comes from fine k-meshes of its primitive cell, in the same method, at 0 K, and gives the rigid bands' values. The unfolded band's shift and slope at 4 pairs of k-points then give the values with the dopant, and those with the same carriers in a uniform background in its place. Those points lie away from the array's Bragg planes, on HSE06's surface for the nearest of 0.5, 1, 2 or 3 carriers in the cell. An ordered array also slows an orbital just by mixing in the host's states that it folds nearby, as a random alloy wouldn't. So the slope is divided by that which the same mixture of up to 14 of the nearest would have in the rigid bands. The Fermi level and the edges keep the array's repulsion between those states, except among nearly level ones, whose mean is taken. The optical mass is ne²/ε₀ωp², with ωp unscreened, so a measured plasma edge lies lower by about √ε∞. It has no enhancement by phonons. None of these functionals has the carriers' dynamical screening, which narrows a real doped crystal's gap, and only the hybrid has part of their exchange. The absorption edge is the lowest vertical transition that the carriers don't block, whether or not it's allowed, with no excitons or band tails. The band that holds no carriers is taken to shift as its edge does. The array folds host states near the valence edge onto each other, and the dopant's self-consistent potential mixes them. The scattering potential is the root-mean-square matrix element between those that first become nearly level, about 0.26 eV from the edge and 0.73 Å⁻¹ apart, times the cell's volume. Where a second band is nearly level at the same wavevector, the mean includes the element with it too, which may be zero by symmetry. In the Born approximation the rate of scattering between them goes as its square. It isn't a mobility, and says nothing of scattering between other states. It's left out where the dopant mixes them strongly with further levels.", "known_error": "The masses missed our check against measured plasma energies: for 10 pairs of host and dopant, HSE06's median error was 32%, and the meta-GGAs' 19 to 34%. In HSE06, Mo in In₂O₃ got no mass, and counts as a miss. P in Ge was within 1%, Sn in In₂O₃ about 10% too light, C in GaAs 45% too heavy, and Nb in SrTiO₃ 65% too light. Two labs' masses for Al in ZnO themselves differ by a factor of 1.8. The rise of the absorption edge, or of the Fermi level over the valence edge, missed our check: for 10 donors in oxides and GaN, HSE06's was always above the measured one, by a median of 0.24 eV, or 82%, and the meta-GGAs' by 0.23 to 0.29 eV. It had the right order in 39 of the 41 pairs of one lab's samples that differ by over 0.05 eV. The gap's narrowing by carriers missed our check: for Si in β-Ga₂O₃ and Zn in GaAs, HSE06 gave only about 12% of that inferred from measurements, and the meta-GGAs about 5%. In our tests on F in ZnO and Al in Si, a cutoff of 620 eV with finer grids moved the meta-GGAs' change of gap, Fermi level and mass by at most 1%. For Al in 54 atoms of Si, a finer k-mesh moved HSE06's by 3%, 1% and under 1%. The array's shape matters. For 147 dopants in two shapes of cell, scaled to one concentration, r²SCAN's change of gap differed by a median of 0.012 eV (28% of it), and for one in ten by over 0.04 eV, or more than its own size. Between two shapes of cell, for 120 donors and acceptors in r²SCAN, the dopant's effect on the Fermi level differed by a median of 0.006 eV (2% of its depth), and for one in ten by over 0.04 eV (9%). Its effect on the mass differed by under 4% of the mass for nine in ten. ", "HSE06, a screened hybrid": {"k_mesh": "2×2×2, shifted off Γ", "spin": "It was run without spin.", "outcome": "Each dopant gives 1 free hole to the host's valence band, or 1.1×10²¹ cm⁻³.", "undoped_gap_eV": 0.382, "gap_change_eV": -0.063, "conduction_edge": {"shift_eV": 0.138, "weight_kept_percent": 98, "on_the_dopant_percent": 3.3}, "valence_edge": {"shift_eV": 0.2, "weight_kept_percent": 93, "on_the_dopant_percent": 9.8}, "free_holes": {"with_the_dopant": {"fermi_level_below_the_valence_edge_eV": 0.263, "fermi_level_below_the_conduction_edge_eV": 0.582, "absorption_edge's_rise_eV": 0.466, "optical_mass_in_electron_masses": 0.449, "unscreened_plasma_energy_eV": 1.85}, "undoped_in_a_uniform_background": {"gap_change_eV": -0.011, "fermi_level_below_the_valence_edge_eV": 0.299, "absorption_edge's_rise_eV": 0.553, "optical_mass_in_electron_masses": 0.472, "unscreened_plasma_energy_eV": 1.8}, "undoped_with_rigid_bands": {"fermi_level_below_the_valence_edge_eV": 0.295, "absorption_edge's_rise_eV": 0.56, "optical_mass_in_electron_masses": 0.471, "unscreened_plasma_energy_eV": 1.8, "states_at_the_fermi_level_per_eV_cm3": 6e+21}}, "band_at_the_fermi_surface": {"slope_over_the_undoped_band's": 1.05, "at_each_pair_of_k_points": [1.03, 1.06, 1.05, 1.05], "with_only_the_seven_nearest_put_down_to_the_array": 1.04, "with_the_array's_own_slowing": 0.94, "weight_kept_percent": 76, "on_the_dopant_percent": 13.0, "mostly_in_its_shell": "p", "on_the_replaced_atom_when_undoped_percent": 4.6}, "scattering_potential_for_holes_eV_ang3": 130.0}, "r²SCAN, a meta-GGA": {"k_mesh": "6×6×6, shifted off Γ", "spin": "It was run without spin.", "outcome": "Each dopant gives 1 free hole to the host's valence band, or 1.1×10²¹ cm⁻³.", "gap_change_eV": -0.037, "conduction_edge": {"shift_eV": 0.149, "weight_kept_percent": 98, "on_the_dopant_percent": 2.9}, "valence_edge": {"shift_eV": 0.186, "weight_kept_percent": 92, "on_the_dopant_percent": 9.8}, "free_holes": {"with_the_dopant": {"fermi_level_below_the_valence_edge_eV": 0.249, "fermi_level_below_the_conduction_edge_eV": 0.347, "absorption_edge's_rise_eV": 0.475, "optical_mass_in_electron_masses": 0.473, "unscreened_plasma_energy_eV": 1.8}, "undoped_in_a_uniform_background": {"gap_change_eV": 0.021, "fermi_level_below_the_valence_edge_eV": 0.28, "absorption_edge's_rise_eV": 0.563, "optical_mass_in_electron_masses": 0.497, "unscreened_plasma_energy_eV": 1.76}, "undoped_with_rigid_bands": {"fermi_level_below_the_valence_edge_eV": 0.282, "absorption_edge's_rise_eV": 0.545, "optical_mass_in_electron_masses": 0.492, "unscreened_plasma_energy_eV": 1.77, "states_at_the_fermi_level_per_eV_cm3": 6.3e+21}, "rigid_bands'_change_with_spin_orbit_coupling": {"fermi_level's_depth_eV": 0.102, "optical_mass_percent": 21}}, "band_at_the_fermi_surface": {"slope_over_the_undoped_band's": 1.04, "at_each_pair_of_k_points": [1.02, 1.05, 1.04, 1.04], "with_only_the_seven_nearest_put_down_to_the_array": 1.03, "with_the_array's_own_slowing": 0.93, "weight_kept_percent": 75, "on_the_dopant_percent": 13.0, "mostly_in_its_shell": "p", "on_the_replaced_atom_when_undoped_percent": 4.5}, "scattering_potential_for_holes_eV_ang3": 120.0}, "TASK, a meta-GGA made for band gaps": {"k_mesh": "6×6×6, shifted off Γ", "spin": "It was run without spin.", "outcome": "Each dopant gives 1 free hole to the host's valence band, or 1.1×10²¹ cm⁻³.", "gap_change_eV": -0.051, "conduction_edge": {"shift_eV": 0.154, "weight_kept_percent": 98, "on_the_dopant_percent": 3.3}, "valence_edge": {"shift_eV": 0.205, "weight_kept_percent": 92, "on_the_dopant_percent": 10.0, "split_between": [{"shift_eV": -0.709, "weight_percent": 7}, {"shift_eV": 0.205, "weight_percent": 92}]}, "free_holes": {"with_the_dopant": {"fermi_level_below_the_valence_edge_eV": 0.254, "fermi_level_below_the_conduction_edge_eV": 0.876, "absorption_edge's_rise_eV": 0.453, "optical_mass_in_electron_masses": 0.46, "unscreened_plasma_energy_eV": 1.82}, "undoped_in_a_uniform_background": {"gap_change_eV": 0.024, "fermi_level_below_the_valence_edge_eV": 0.29, "absorption_edge's_rise_eV": 0.564, "optical_mass_in_electron_masses": 0.483, "unscreened_plasma_energy_eV": 1.78}, "undoped_with_rigid_bands": {"fermi_level_below_the_valence_edge_eV": 0.292, "absorption_edge's_rise_eV": 0.542, "optical_mass_in_electron_masses": 0.478, "unscreened_plasma_energy_eV": 1.79, "states_at_the_fermi_level_per_eV_cm3": 6.1e+21}}, "band_at_the_fermi_surface": {"slope_over_the_undoped_band's": 1.04, "at_each_pair_of_k_points": [1.02, 1.05, 1.04, 1.04], "with_only_the_seven_nearest_put_down_to_the_array": 1.03, "with_the_array's_own_slowing": 0.92, "weight_kept_percent": 74, "on_the_dopant_percent": 14.0, "mostly_in_its_shell": "p", "on_the_replaced_atom_when_undoped_percent": 4.6}, "scattering_potential_for_holes_eV_ang3": 130.0}, "LAK, a meta-GGA made for gaps and bonding": {"k_mesh": "6×6×6, shifted off Γ", "spin": "It was run without spin.", "outcome": "Each dopant gives 1 free hole to the host's valence band, or 1.1×10²¹ cm⁻³.", "gap_change_eV": -0.061, "conduction_edge": {"shift_eV": 0.145, "weight_kept_percent": 98, "on_the_dopant_percent": 2.9}, "valence_edge": {"shift_eV": 0.206, "weight_kept_percent": 91, "on_the_dopant_percent": 11.0, "split_between": [{"shift_eV": -0.642, "weight_percent": 8}, {"shift_eV": 0.206, "weight_percent": 91}]}, "free_holes": {"with_the_dopant": {"fermi_level_below_the_valence_edge_eV": 0.235, "fermi_level_below_the_conduction_edge_eV": 0.768, "absorption_edge's_rise_eV": 0.412, "optical_mass_in_electron_masses": 0.491, "unscreened_plasma_energy_eV": 1.77}, "undoped_in_a_uniform_background": {"gap_change_eV": 0.009, "fermi_level_below_the_valence_edge_eV": 0.271, "absorption_edge's_rise_eV": 0.519, "optical_mass_in_electron_masses": 0.514, "unscreened_plasma_energy_eV": 1.73}, "undoped_with_rigid_bands": {"fermi_level_below_the_valence_edge_eV": 0.273, "absorption_edge's_rise_eV": 0.511, "optical_mass_in_electron_masses": 0.509, "unscreened_plasma_energy_eV": 1.73, "states_at_the_fermi_level_per_eV_cm3": 6.5e+21}}, "band_at_the_fermi_surface": {"slope_over_the_undoped_band's": 1.04, "at_each_pair_of_k_points": [1.02, 1.06, 1.04, 1.04], "with_only_the_seven_nearest_put_down_to_the_array": 1.02, "with_the_array's_own_slowing": 0.91, "weight_kept_percent": 72, "on_the_dopant_percent": 14.0, "mostly_in_its_shell": "p", "on_the_replaced_atom_when_undoped_percent": 4.5}, "scattering_potential_for_holes_eV_ang3": 130.0}}, "run_times": ["PBEsol relaxation of a doped cell in VASP, 6 runs (64 atoms): 142 to 288 s each on 16 vCPUs (AMD EPYC, Intel Xeon).", "r²SCAN relaxation of a doped cell in VASP, 3 runs (64 atoms): 1,348 to 5,848 s each on 32 vCPUs (AMD EPYC).", "r²SCAN relaxation of a doped cell in VASP (32 atoms): 430 s on 16 vCPUs (Intel Xeon).", "r²SCAN bands of the doped cell in VASP (32 atoms): 484 s on 32 vCPUs (AMD EPYC).", "r²SCAN stress of the doped cell in VASP (32 atoms): 1,245 s on 16 vCPUs (AMD EPYC).", "r²SCAN stress of the undoped cell in VASP (32 atoms): 1,135 s on 16 vCPUs (AMD EPYC).", "r²SCAN bands of the undoped cell in VASP (32 atoms): 498 s on 32 vCPUs (AMD EPYC).", "r²SCAN bands of the undoped cell with carriers in a uniform background in VASP (32 atoms): 810 s on 32 vCPUs (AMD EPYC).", "TASK bands of the doped cell in VASP (32 atoms): 621 s on 32 vCPUs (AMD EPYC).", "TASK bands of the undoped cell in VASP (32 atoms): 568 s on 32 vCPUs (AMD EPYC).", "TASK bands of the undoped cell with carriers in a uniform background in VASP (32 atoms): 408 s on 32 vCPUs (AMD EPYC).", "LAK bands of the doped cell in VASP (32 atoms): 571 s on 32 vCPUs (Intel Xeon).", "LAK bands of the undoped cell in VASP (32 atoms): 930 s on 32 vCPUs (AMD EPYC).", "LAK bands of the undoped cell with carriers in a uniform background in VASP (32 atoms): 386 s on 32 vCPUs (Intel Xeon).", "HSE06 bands of the doped cell in VASP (32 atoms): 2,282 s on 32 vCPUs (AMD EPYC).", "HSE06 bands of the undoped cell in VASP (32 atoms): 1,713 s on 32 vCPUs (AMD EPYC).", "HSE06 bands of the undoped cell with carriers in a uniform background in VASP (32 atoms): 2,260 s on 32 vCPUs (AMD EPYC)."]}